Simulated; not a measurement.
{"material": "amorphous AlPO₄ on InGaAs₂", "family": "amorphous insulators on silicon, germanium and other cubic channels", "design": {"channel": "InGaAs2", "host": "P", "guest": "Al", "share": 0.5, "nitrogen": 0}, "what": "one periodic stack of amorphous AlPO₄ and InGaAs₂(001), with two interfaces", "formula": "Al26Ga24In24As40O116P26", "method": "A stack is periodic, with two abrupt interfaces on InGaAs₂(001), and has no native oxide, interlayer, hydrogen or fixed charge. Both of the channel's faces end in Ga and In. The insulator has just enough extra anions to take the electrons of the faces' cut bonds. The channel is an unstrained, ordered cell of eight atoms, and not a random alloy. The insulator was melted and quenched between the faces by the learned potential PET-MAD, with every mass set to 25 u, under restraints that keep the channel whole, its back bonds free of anions, the anions apart and the film unpolarised. Then r²SCAN relaxed it for up to about eight steps at one k-point, with the channel's inner planes held, and lined up the two sides by the potentials at their atoms. The insulator's edges are medians over 6 cells of the glass alone, which PET-MAD quenched and r²SCAN relaxed. They are from PBE0 with 1/ε∞ of exact exchange, in one snapshot of PET-MAD's zero-point and 300 K vibrations. The channel's edges are HSE06's at r²SCAN's lattice, with the valence edge raised as spin–orbit coupling raises r²SCAN's. The code is our DFT code, but for the channel's lattice and spin–orbit shift and the glass's ε∞, which are VASP's.", "check_against_measurements": {"summary": "This method failed its check, against internal photoemission from one group on 12 channels and photoemission from seven groups on silicon. Between channels, a change in the insulator's conduction edge over the channel's valence edge was 0.68 eV off (root mean square), where 0.5 was allowed and predicting no change gives 0.70. A change of insulator was 0.69 eV off for electrons, against 0.64, and 0.87 for holes, against 0.92. Without silica, both were about twice as far off as predicting no change. Against internal photoemission, the conduction edges of insulators other than silica lay 0.5 eV too low on silicon, on average, and 0.5 eV too high on germanium. Barriers for holes were 0.7 eV too high on average, and Al₂O₃'s and HfO₂'s on silicon 0.9 to 2.3 eV too high. Nine of the alloy channels weren't compared, SiGe among them. The channel's gap, which the barrier for electrons subtracts, is unchecked, as are the density, the permittivity and the bonds.", "properties": {}}, "caveats": ["The potential feels no long-range field, and it sets where the ions near the interface end up, and so the interface's dipole. Melting eight pairs again in r²SCAN moved their mean barriers by up to 0.7 eV, and the standard errors leave that out.", "A stack has a gap if r²SCAN gives it over 0.3 eV at its one k-point. The others are averaged in, and the mean is unsound if they are the majority.", "By our own rule, a cell is partly crystallised if its cations' strongest Bragg peak is over half a perfect crystal's. Glassy ones have 0.15 to 0.4 of it, and some lie between.", "The hybrid's gaps of these glasses can miss those of real films by about 2 eV either way. Silica's is 9.9 eV against a measured 8.9 (Afanas'ev and Stesmans, 2000)."], "against_photoemission": "This very pair wasn't compared. In the check's Al₂O₃ on InGaAs₂, the insulator's conduction edge over the channel's valence edge is 0.27 eV below one group's measured value, and the barrier for holes is 1.33 eV above what follows from that group's gap of the insulator. This design may miss by another amount.", "this_stack": {"electron_barrier_ev": 4.561, "hole_barrier_ev": 3.984, "r2scan_gap_at_one_k_point_ev": 0.063}, "mean_of_all_stacks": {"electron_barrier_ev": 4.843, "hole_barrier_ev": 3.701, "percent_with_a_gap": 60.0}, "partly_crystallised": false, "strongest_bragg_peak_of_the_cations": 0.167, "mean_atom_of_the_channel_faces": {"bonds_to_insulator_anions": 2.375, "bonds_to_insulator_cations": 0.375, "bonds_along_the_face": 0.0, "share_with_under_four_bonds": 0.0}, "largest_force_left_ev_angstrom": 0.348, "quench_ps": 13.8, "structure_from_learned_potential": {"lattice_angstrom": [[11.782, 0.0, 0.0], [0.0, 11.782, 0.0], [0.0, 0.0, 34.45]], "sites_fractional": [["Ga", 0.0134, 0.0459, 0.4166], ["In", 0.257, 0.2283, 0.4264], ["Ga", 0.0263, 0.5108, 0.4221], ["In", 0.2935, 0.8177, 0.4211], ["Ga", 0.5312, 0.0033, 0.4005], ["In", 0.6968, 0.2214, 0.4332], ["Ga", 0.4643, 0.5291, 0.4323], ["In", 0.7839, 0.752, 0.4432], ["As", 0.1312, 0.369, 0.3846], ["As", 0.3896, 0.1314, 0.3754], ["As", 0.1097, 0.8844, 0.3837], ["As", 0.3831, 0.6492, 0.3818], ["As", 0.5926, 0.3816, 0.3913], ["As", 0.8753, 0.1597, 0.3829], ["As", 0.6544, 0.8561, 0.3773], ["As", 0.8945, 0.6371, 0.3872], ["Ga", 0.0053, 0.2594, 0.3402], ["In", 0.2483, 0.0, 0.3394], ["Ga", 0.0019, 0.753, 0.3411], ["In", 0.2563, 0.5065, 0.3423], ["Ga", 0.5059, 0.263, 0.34], ["In", 0.7635, 0.0115, 0.3405], ["Ga", 0.5126, 0.7571, 0.3396], ["In", 0.7471, 0.501, 0.3472], ["As", 0.1151, 0.125, 0.2992], ["As", 0.385, 0.375, 0.2992], ["As", 0.1151, 0.625, 0.2992], ["As", 0.385, 0.875, 0.2992], ["As", 0.6151, 0.125, 0.2992], ["As", 0.885, 0.375, 0.2992], ["As", 0.6151, 0.625, 0.2992], ["As", 0.885, 0.875, 0.2992], ["Ga", 0.0, 0.0, 0.2565], ["In", 0.25, 0.25, 0.2565], ["Ga", 0.0, 0.5, 0.2565], ["In", 0.25, 0.75, 0.2565], ["Ga", 0.5, 0.0, 0.2565], ["In", 0.75, 0.25, 0.2565], ["Ga", 0.5, 0.5, 0.2565], ["In", 0.75, 0.75, 0.2565], ["As", 0.1151, 0.375, 0.2137], ["As", 0.385, 0.125, 0.2137], ["As", 0.1151, 0.875, 0.2137], ["As", 0.385, 0.625, 0.2137], ["As", 0.6151, 0.375, 0.2137], ["As", 0.885, 0.125, 0.2137], ["As", 0.6151, 0.875, 0.2137], ["As", 0.885, 0.625, 0.2137], ["Ga", 0.0, 0.25, 0.171], ["In", 0.25, 0.0, 0.171], ["Ga", 0.0, 0.75, 0.171], ["In", 0.25, 0.5, 0.171], ["Ga", 0.5, 0.25, 0.171], ["In", 0.75, 0.0, 0.171], ["Ga", 0.5, 0.75, 0.171], ["In", 0.75, 0.5, 0.171], ["As", 0.1151, 0.125, 0.1282], ["As", 0.385, 0.375, 0.1282], ["As", 0.1151, 0.625, 0.1282], ["As", 0.385, 0.875, 0.1282], ["As", 0.6151, 0.125, 0.1282], ["As", 0.885, 0.375, 0.1282], ["As", 0.6151, 0.625, 0.1282], ["As", 0.885, 0.875, 0.1282], ["Ga", 0.0054, 0.9993, 0.0839], ["In", 0.2444, 0.2531, 0.0817], ["Ga", 0.0008, 0.5107, 0.0844], ["In", 0.2415, 0.7563, 0.0823], ["Ga", 0.4978, 0.0051, 0.0835], ["In", 0.7423, 0.2573, 0.0857], ["Ga", 0.4944, 0.5059, 0.0873], ["In", 0.7394, 0.7571, 0.0801], ["As", 0.1133, 0.3944, 0.0387], ["As", 0.3835, 0.1239, 0.0397], ["As", 0.1084, 0.8774, 0.0366], ["As", 0.3913, 0.6329, 0.0442], ["As", 0.6042, 0.3838, 0.0449], ["As", 0.8848, 0.1353, 0.0462], ["As", 0.6025, 0.8907, 0.0348], ["As", 0.886, 0.6323, 0.0404], ["Ga", 0.9565, 0.2912, 0.004], ["In", 0.2488, 0.0027, 0.9933], ["Ga", 0.9337, 0.7879, 0.9895], ["In", 0.2937, 0.4931, 0.9973], ["Ga", 0.5005, 0.2562, 0.9995], ["In", 0.7536, 0.0219, 0.9976], ["Ga", 0.4925, 0.7478, 0.9872], ["In", 0.7493, 0.496, 0.0022], ["O", 0.1789, 0.1576, 0.7779], ["O", 0.6172, 0.0645, 0.441], ["O", 0.706, 0.3032, 0.907], ["Al", 0.7423, 0.2436, 0.9518], ["O", 0.5218, 0.0083, 0.5781], ["O", 0.6272, 0.6526, 0.9997], ["Al", 0.8342, 0.3949, 0.6396], ["P", 0.9082, 0.3758, 0.5534], ["O", 0.4071, 0.3604, 0.8813], ["O", 0.7437, 0.3579, 0.471], ["O", 0.0757, 0.9056, 0.924], ["O", 0.8936, 0.983, 0.8215], ["O", 0.8285, 0.2548, 0.6531], ["O", 0.6787, 0.1578, 0.5346], ["O", 0.6633, 0.8589, 0.572], ["O", 0.6064, 0.0025, 0.7231], ["O", 0.2102, 0.2865, 0.9231], ["Al", 0.183, 0.011, 0.9018], ["O", 0.481, 0.8206, 0.8291], ["P", 0.2372, 0.5525, 0.4788], ["O", 0.0493, 0.9628, 0.506], ["O", 0.2738, 0.7879, 0.8222], ["O", 0.0296, 0.4148, 0.5594], ["O", 0.4418, 0.7366, 0.6787], ["P", 0.5603, 0.9001, 0.5978], ["Al", 0.0878, 0.0792, 0.6824], ["Al", 0.176, 0.011, 0.4868], ["Al", 0.9811, 0.9173, 0.8577], ["Al", 0.3185, 0.8001, 0.5101], ["P", 0.0394, 0.8943, 0.7378], ["P", 0.1771, 0.769, 0.5843], ["Al", 0.5312, 0.931, 0.475], ["P", 0.0812, 0.2118, 0.7594], ["P", 0.8404, 0.1292, 0.6434], ["O", 0.4293, 0.3991, 0.7363], ["O", 0.1024, 0.9411, 0.7018], ["P", 0.3814, 0.1437, 0.5074], ["O", 0.2618, 0.1169, 0.8735], ["O", 0.74, 0.072, 0.6636], ["O", 0.8523, 0.0058, 0.5251], ["P", 0.69, 0.6912, 0.9608], ["P", 0.5034, 0.2828, 0.6308], ["O", 0.1683, 0.1717, 0.9847], ["O", 0.9025, 0.2548, 0.5377], ["O", 0.2502, 0.8859, 0.4756], ["Al", 0.5739, 0.7144, 0.4978], ["O", 0.1335, 0.5198, 0.6195], ["O", 0.3998, 0.3498, 0.9705], ["O", 0.3825, 0.6892, 0.8766], ["O", 0.9627, 0.1837, 0.775], ["O", 0.1773, 0.7223, 0.9063], ["O", 0.9692, 0.4351, 0.6543], ["O", 0.32, 0.0192, 0.8115], ["O", 0.5982, 0.9173, 0.6392], ["P", 0.8254, 0.4563, 0.4769], ["O", 0.6471, 0.8269, 0.4726], ["Al", 0.3106, 0.6669, 0.9208], ["O", 0.8426, 0.7529, 0.5608], ["Al", 0.1544, 0.5005, 0.5672], ["O", 0.1404, 0.5847, 0.4499], ["Al", 0.3328, 0.3743, 0.9253], ["O", 0.4585, 0.4114, 0.8118], ["O", 0.5414, 0.3075, 0.6715], ["O", 0.1249, 0.9576, 0.8535], ["O", 0.1913, 0.495, 0.5147], ["O", 0.5862, 0.2125, 0.6079], ["O", 0.2444, 0.4862, 0.779], ["O", 0.8271, 0.5849, 0.7168], ["O", 0.6211, 0.1892, 0.9749], ["O", 0.5422, 0.6065, 0.4667], ["P", 0.0268, 0.5453, 0.6425], ["O", 0.9582, 0.0851, 0.6556], ["O", 0.4644, 0.8172, 0.5069], ["P", 0.6207, 0.0833, 0.758], ["Al", 0.5604, 0.3363, 0.7251], ["P", 0.1442, 0.4579, 0.7533], ["Al", 0.7877, 0.03, 0.8585], ["O", 0.935, 0.9705, 0.742], ["O", 0.831, 0.1106, 0.5993], ["O", 0.9925, 0.7759, 0.8757], ["O", 0.328, 0.2324, 0.698], ["O", 0.3863, 0.2196, 0.8264], ["P", 0.3554, 0.0979, 0.8448], ["O", 0.3825, 0.2212, 0.629], ["O", 0.2955, 0.666, 0.4891], ["O", 0.9075, 0.0249, 0.4558], ["O", 0.4628, 0.0496, 0.8624], ["O", 0.079, 0.1939, 0.7143], ["Al", 0.8144, 0.1331, 0.5495], ["O", 0.4109, 0.6313, 0.8084], ["O", 0.6217, 0.6253, 0.697], ["O", 0.2625, 0.095, 0.5163], ["O", 0.7411, 0.58, 0.9459], ["P", 0.9242, 0.9531, 0.4933], ["O", 0.3246, 0.4782, 0.4563], ["Al", 0.4006, 0.7243, 0.6314], ["O", 0.1895, 0.4353, 0.7121], ["O", 0.0192, 0.2939, 0.9539], ["O", 0.4238, 0.6044, 0.7338], ["O", 0.4333, 0.2053, 0.5422], ["O", 0.997, 0.7737, 0.7315], ["O", 0.8318, 0.3924, 0.5883], ["O", 0.8942, 0.989, 0.8917], ["P", 0.7138, 0.535, 0.7017], ["O", 0.0048, 0.7166, 0.9478], ["O", 0.0808, 0.3478, 0.7661], ["O", 0.1446, 0.0935, 0.4442], ["O", 0.2945, 0.5182, 0.9343], ["O", 0.0664, 0.8308, 0.5952], ["O", 0.1174, 0.8988, 0.7733], ["O", 0.0461, 0.6212, 0.6773], ["O", 0.5915, 0.7498, 0.9398], ["O", 0.369, 0.2252, 0.4727], ["O", 0.9184, 0.9434, 0.9794], ["P", 0.1236, 0.2202, 0.947], ["P", 0.3431, 0.1446, 0.6666], ["P", 0.716, 0.7292, 0.5725], ["O", 0.9383, 0.4277, 0.456], ["O", 0.1168, 0.661, 0.564], ["P", 0.7128, 0.2923, 0.8626], ["O", 0.4831, 0.3918, 0.6056], ["O", 0.5788, 0.2021, 0.7448], ["O", 0.2523, 0.742, 0.6186], ["O", 0.0747, 0.1155, 0.9221], ["Al", 0.9678, 0.7199, 0.5839], ["O", 0.4244, 0.5909, 0.6108], ["O", 0.6972, 0.6755, 0.61], ["P", 0.459, 0.3226, 0.843], ["O", 0.8189, 0.3411, 0.9818], ["O", 0.2458, 0.8286, 0.553], ["O", 0.3376, 0.4414, 0.6541], ["O", 0.7643, 0.1749, 0.853], ["Al", 0.5469, 0.9522, 0.8354], ["O", 0.4438, 0.91, 0.4325], ["O", 0.553, 0.0342, 0.7909], ["O", 0.2952, 0.4506, 0.5802], ["O", 0.2837, 0.9883, 0.9371], ["O", 0.0531, 0.5489, 0.753], ["O", 0.8561, 0.4612, 0.5221], ["P", 0.0626, 0.7759, 0.9139], ["O", 0.6705, 0.4364, 0.7275], ["Al", 0.9703, 0.6316, 0.7216], ["O", 0.3602, 0.7304, 0.9624], ["Al", 0.2094, 0.919, 0.8131], ["Al", 0.3233, 0.3829, 0.7013], ["O", 0.4461, 0.0673, 0.6706], ["O", 0.4655, 0.8127, 0.5967], ["O", 0.7553, 0.3874, 0.8398], ["Al", 0.8846, 0.0597, 0.7784], ["O", 0.7351, 0.4819, 0.6612], ["O", 0.658, 0.6749, 0.5371], ["P", 0.3754, 0.4735, 0.6137], ["P", 0.3872, 0.7319, 0.8347], ["Al", 0.9427, 0.0263, 0.9377], ["O", 0.7459, 0.0949, 0.7678], ["O", 0.2292, 0.0902, 0.6571], ["O", 0.5773, 0.27, 0.8495], ["Al", 0.5997, 0.0242, 0.6741], ["O", 0.7814, 0.7804, 0.9699], ["O", 0.8978, 0.8302, 0.4824], ["O", 0.4632, 0.0456, 0.4986], ["O", 0.6772, 0.9424, 0.8546], ["O", 0.9432, 0.6092, 0.6149], ["P", 0.4996, 0.7039, 0.7195], ["Al", 0.3962, 0.5137, 0.7766], ["O", 0.7834, 0.5734, 0.4665], ["O", 0.8261, 0.1198, 0.9494], ["Al", 0.5599, 0.1448, 0.5615]]}, "structure_after_r2scan": {"lattice_angstrom": [[11.782, 0.0, 0.0], [0.0, 11.782, 0.0], [0.0, 0.0, 34.45]], "sites_fractional": [["Ga", 0.0178, 0.0295, 0.4206], ["In", 0.2622, 0.2107, 0.4342], ["Ga", 0.0217, 0.4841, 0.424], ["In", 0.2951, 0.8028, 0.4199], ["Ga", 0.533, 0.9985, 0.4088], ["In", 0.7057, 0.2209, 0.431], ["Ga", 0.4569, 0.4947, 0.4322], ["In", 0.7811, 0.7225, 0.4475], ["As", 0.1328, 0.3498, 0.3864], ["As", 0.3907, 0.1229, 0.3796], ["As", 0.1131, 0.8759, 0.3838], ["As", 0.385, 0.6325, 0.3839], ["As", 0.5931, 0.3733, 0.3895], ["As", 0.8821, 0.1468, 0.3856], ["As", 0.6514, 0.8483, 0.3822], ["As", 0.8952, 0.6222, 0.3895], ["Ga", 0.0021, 0.2528, 0.3411], ["In", 0.2474, 0.9998, 0.3403], ["Ga", 0.9984, 0.7477, 0.3422], ["In", 0.2493, 0.4986, 0.3436], ["Ga", 0.5004, 0.2548, 0.3405], ["In", 0.7577, 0.0036, 0.3432], ["Ga", 0.5113, 0.7542, 0.3416], ["In", 0.7448, 0.498, 0.347], ["As", 0.1151, 0.125, 0.2992], ["As", 0.385, 0.375, 0.2992], ["As", 0.1151, 0.625, 0.2992], ["As", 0.385, 0.875, 0.2992], ["As", 0.6151, 0.125, 0.2992], ["As", 0.885, 0.375, 0.2992], ["As", 0.6151, 0.625, 0.2992], ["As", 0.885, 0.875, 0.2992], ["Ga", 0.0, 0.0, 0.2565], ["In", 0.25, 0.25, 0.2565], ["Ga", 0.0, 0.5, 0.2565], ["In", 0.25, 0.75, 0.2565], ["Ga", 0.5, 0.0, 0.2565], ["In", 0.75, 0.25, 0.2565], ["Ga", 0.5, 0.5, 0.2565], ["In", 0.75, 0.75, 0.2565], ["As", 0.1151, 0.375, 0.2137], ["As", 0.385, 0.125, 0.2137], ["As", 0.1151, 0.875, 0.2137], ["As", 0.385, 0.625, 0.2137], ["As", 0.6151, 0.375, 0.2137], ["As", 0.885, 0.125, 0.2137], ["As", 0.6151, 0.875, 0.2137], ["As", 0.885, 0.625, 0.2137], ["Ga", 0.0, 0.25, 0.171], ["In", 0.25, 0.0, 0.171], ["Ga", 0.0, 0.75, 0.171], ["In", 0.25, 0.5, 0.171], ["Ga", 0.5, 0.25, 0.171], ["In", 0.75, 0.0, 0.171], ["Ga", 0.5, 0.75, 0.171], ["In", 0.75, 0.5, 0.171], ["As", 0.1151, 0.125, 0.1282], ["As", 0.385, 0.375, 0.1282], ["As", 0.1151, 0.625, 0.1282], ["As", 0.385, 0.875, 0.1282], ["As", 0.6151, 0.125, 0.1282], ["As", 0.885, 0.375, 0.1282], ["As", 0.6151, 0.625, 0.1282], ["As", 0.885, 0.875, 0.1282], ["Ga", 0.0051, 0.9979, 0.0849], ["In", 0.2406, 0.255, 0.0817], ["Ga", 0.002, 0.5081, 0.0843], ["In", 0.2381, 0.7602, 0.0853], ["Ga", 0.4984, 0.0031, 0.0849], ["In", 0.7446, 0.2541, 0.0866], ["Ga", 0.4984, 0.5025, 0.0887], ["In", 0.7348, 0.7607, 0.082], ["As", 0.111, 0.3935, 0.0373], ["As", 0.3798, 0.1194, 0.0421], ["As", 0.1003, 0.867, 0.04], ["As", 0.376, 0.6195, 0.0501], ["As", 0.6036, 0.3775, 0.0464], ["As", 0.8843, 0.13, 0.0474], ["As", 0.5941, 0.8827, 0.0365], ["As", 0.8763, 0.6294, 0.0423], ["Ga", 0.9552, 0.2825, 0.0048], ["In", 0.2446, 0.988, 0.9992], ["Ga", 0.9016, 0.7681, 0.9887], ["In", 0.2901, 0.49, 0.995], ["Ga", 0.4998, 0.2474, 0.0028], ["In", 0.7411, 0.0203, 0.0019], ["Ga", 0.4661, 0.7097, 0.9926], ["In", 0.7459, 0.4871, 0.0028], ["O", 0.145, 0.071, 0.7888], ["O", 0.6232, 0.0754, 0.4421], ["O", 0.6986, 0.2832, 0.9089], ["Al", 0.7424, 0.2311, 0.9536], ["O", 0.5187, 0.9449, 0.5863], ["O", 0.6163, 0.6405, 0.0047], ["Al", 0.8354, 0.3294, 0.642], ["P", 0.9046, 0.324, 0.5556], ["O", 0.4041, 0.319, 0.8858], ["O", 0.7358, 0.3383, 0.4759], ["O", 0.0654, 0.8702, 0.9289], ["O", 0.884, 0.9465, 0.8261], ["O", 0.8278, 0.1908, 0.6578], ["O", 0.6783, 0.1051, 0.5446], ["O", 0.661, 0.7947, 0.5801], ["O", 0.6128, 0.9567, 0.7261], ["O", 0.2153, 0.2379, 0.9297], ["Al", 0.175, 0.9737, 0.9069], ["O", 0.471, 0.775, 0.8317], ["P", 0.2314, 0.4996, 0.4826], ["O", 0.0528, 0.9253, 0.5089], ["O", 0.2596, 0.7631, 0.8265], ["O", 0.0265, 0.3549, 0.5647], ["O", 0.4276, 0.6479, 0.679], ["P", 0.5544, 0.8334, 0.6042], ["Al", 0.0871, 0.0117, 0.6878], ["Al", 0.1794, 0.9698, 0.4887], ["Al", 0.9711, 0.8855, 0.8622], ["Al", 0.3047, 0.7456, 0.5113], ["P", 0.0218, 0.8299, 0.7443], ["P", 0.1658, 0.7105, 0.5855], ["Al", 0.5162, 0.875, 0.482], ["P", 0.0714, 0.1435, 0.7644], ["P", 0.8438, 0.0666, 0.6461], ["O", 0.4161, 0.3462, 0.7398], ["O", 0.0905, 0.876, 0.7096], ["P", 0.3886, 0.0927, 0.5136], ["O", 0.261, 0.0746, 0.8793], ["O", 0.7398, 0.0036, 0.662], ["O", 0.8547, 0.9613, 0.5271], ["P", 0.6634, 0.6771, 0.963], ["P", 0.4956, 0.2185, 0.6359], ["O", 0.1473, 0.1435, 0.9917], ["O", 0.8965, 0.2062, 0.5379], ["O", 0.244, 0.8375, 0.4772], ["Al", 0.566, 0.6623, 0.501], ["O", 0.1326, 0.4666, 0.6231], ["O", 0.3984, 0.338, 0.9738], ["O", 0.365, 0.6564, 0.879], ["O", 0.9445, 0.1324, 0.7727], ["O", 0.1567, 0.6822, 0.9117], ["O", 0.9695, 0.3734, 0.6567], ["O", 0.3165, 0.9801, 0.8163], ["O", 0.5859, 0.8449, 0.6468], ["P", 0.824, 0.4305, 0.4815], ["O", 0.6375, 0.7814, 0.4782], ["Al", 0.2887, 0.6198, 0.9196], ["O", 0.8318, 0.6828, 0.5638], ["Al", 0.1505, 0.4382, 0.5697], ["O", 0.1324, 0.5433, 0.4574], ["Al", 0.3259, 0.3381, 0.9283], ["O", 0.45, 0.3728, 0.8163], ["O", 0.5314, 0.2492, 0.6765], ["O", 0.1146, 0.9257, 0.8589], ["O", 0.1903, 0.4319, 0.5175], ["O", 0.5799, 0.1452, 0.6153], ["O", 0.2353, 0.4364, 0.7811], ["O", 0.8191, 0.5235, 0.7207], ["O", 0.6256, 0.1782, 0.981], ["O", 0.5352, 0.5556, 0.47], ["P", 0.0248, 0.4865, 0.646], ["O", 0.9567, 0.0213, 0.6626], ["O", 0.4515, 0.763, 0.51], ["P", 0.6113, 0.0341, 0.7618], ["Al", 0.5471, 0.2832, 0.7287], ["P", 0.1375, 0.3911, 0.7572], ["Al", 0.7766, 0.9932, 0.8618], ["O", 0.9142, 0.9028, 0.7473], ["O", 0.851, 0.0554, 0.602], ["O", 0.9762, 0.7443, 0.88], ["O", 0.3243, 0.1661, 0.7043], ["O", 0.3804, 0.1786, 0.8313], ["P", 0.3526, 0.0558, 0.8497], ["O", 0.3749, 0.1562, 0.6352], ["O", 0.294, 0.6055, 0.4971], ["O", 0.9129, 0.9863, 0.4578], ["O", 0.4604, 0.0067, 0.8668], ["O", 0.0893, 0.1264, 0.7203], ["Al", 0.8166, 0.0829, 0.5531], ["O", 0.3787, 0.5916, 0.8113], ["O", 0.619, 0.5621, 0.696], ["O", 0.2736, 0.0341, 0.5209], ["O", 0.7139, 0.5666, 0.9474], ["P", 0.9292, 0.9144, 0.4951], ["O", 0.3162, 0.4292, 0.4569], ["Al", 0.3856, 0.655, 0.6315], ["O", 0.1791, 0.3655, 0.716], ["O", 0.0186, 0.2711, 0.9551], ["O", 0.4498, 0.5532, 0.7424], ["O", 0.431, 0.149, 0.5509], ["O", 0.9859, 0.7065, 0.7388], ["O", 0.8281, 0.3337, 0.591], ["O", 0.8829, 0.9572, 0.8965], ["P", 0.7102, 0.4703, 0.7042], ["O", 0.9821, 0.6873, 0.9518], ["O", 0.0958, 0.2749, 0.7745], ["O", 0.1499, 0.0683, 0.4502], ["O", 0.2683, 0.4743, 0.9318], ["O", 0.0539, 0.7695, 0.5967], ["O", 0.0927, 0.8401, 0.7813], ["O", 0.0428, 0.5563, 0.6827], ["O", 0.5559, 0.7292, 0.9454], ["O", 0.376, 0.1762, 0.4801], ["O", 0.9032, 0.9237, 0.9842], ["P", 0.1162, 0.1874, 0.9516], ["P", 0.3406, 0.0785, 0.6725], ["P", 0.7062, 0.6625, 0.5766], ["O", 0.9308, 0.4008, 0.4577], ["O", 0.1087, 0.5994, 0.5661], ["P", 0.7058, 0.258, 0.8649], ["O", 0.4735, 0.3259, 0.6102], ["O", 0.5665, 0.1522, 0.7503], ["O", 0.2405, 0.6865, 0.6203], ["O", 0.0677, 0.0811, 0.9279], ["Al", 0.9593, 0.6556, 0.5857], ["O", 0.4007, 0.5218, 0.61], ["O", 0.6892, 0.6032, 0.6134], ["P", 0.4526, 0.2825, 0.8469], ["O", 0.8178, 0.333, 0.9829], ["O", 0.2336, 0.7723, 0.5547], ["O", 0.3281, 0.3768, 0.658], ["O", 0.7568, 0.1387, 0.8606], ["Al", 0.5382, 0.9058, 0.8381], ["O", 0.4414, 0.8966, 0.4383], ["O", 0.539, 0.9799, 0.7926], ["O", 0.2798, 0.3666, 0.5846], ["O", 0.2727, 0.9507, 0.9439], ["O", 0.0358, 0.4702, 0.7568], ["O", 0.8617, 0.4199, 0.5266], ["P", 0.0453, 0.7427, 0.918], ["O", 0.6597, 0.3807, 0.7318], ["Al", 0.9636, 0.5651, 0.7259], ["O", 0.3411, 0.6547, 0.9658], ["Al", 0.1916, 0.8961, 0.8152], ["Al", 0.3137, 0.3166, 0.7047], ["O", 0.4453, 0.0046, 0.6769], ["O", 0.46, 0.7462, 0.6006], ["O", 0.7489, 0.3472, 0.8397], ["Al", 0.8709, 0.0063, 0.7803], ["O", 0.7353, 0.412, 0.6655], ["O", 0.6397, 0.618, 0.5417], ["P", 0.3609, 0.4019, 0.6163], ["P", 0.3679, 0.6966, 0.8364], ["Al", 0.9306, 0.003, 0.9414], ["O", 0.7323, 0.0489, 0.7761], ["O", 0.2282, 0.0194, 0.6642], ["O", 0.5711, 0.2308, 0.8534], ["Al", 0.6002, 0.9629, 0.6767], ["O", 0.754, 0.7697, 0.9675], ["O", 0.9016, 0.791, 0.4856], ["O", 0.482, 0.0005, 0.5072], ["O", 0.668, 0.9029, 0.8584], ["O", 0.9393, 0.5525, 0.6201], ["P", 0.5082, 0.6402, 0.7158], ["Al", 0.3866, 0.4692, 0.7804], ["O", 0.7874, 0.5517, 0.4759], ["O", 0.8245, 0.1063, 0.9532], ["Al", 0.5564, 0.0796, 0.5673]]}, "definitions": "The barrier for holes is the channel's valence edge less the insulator's, and that for electrons is the insulator's conduction edge less the channel's. By our own rule, the glass's valence edge passes over one filled level for every 20 anions, which in oxides usually puts it 0.2 to 0.7 eV under the highest, and with nitrogen can put it further. Its conduction edge passes over up to as many empty levels that are spread over fewer than ten atoms.", "run_times": ["r²SCAN and HSE06 on the channel's crystal in our DFT code (8 atoms): 279 s on 16 vCPUs (AMD EPYC).", "melt, quench and vibrations of the glass with PET-MAD, 6 runs (114 atoms): 1,860 to 2,666 s each on 4 vCPUs (AMD EPYC, Intel Xeon).", "r²SCAN relaxation of the glass in our DFT code, 6 runs (114 atoms): 264 to 468 s each on 16 vCPUs (AMD EPYC, Intel Xeon).", "levels of the glass in our DFT code, once with HSE06 and twice with dielectric-dependent PBE0, 6 runs (114 atoms): 201 to 422 s each on 16 vCPUs (AMD EPYC).", "melt and quench of the insulator on the channel with PET-MAD, 10 runs (256 atoms): 673 to 1,844 s each on 16 vCPUs (AMD EPYC, Intel Xeon).", "r²SCAN relaxation of the stack in our DFT code, 10 runs (256 atoms): 275 to 717 s each on 16 vCPUs (AMD EPYC, Intel Xeon)."]}